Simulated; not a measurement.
{"formula": "La3PuO8", "space_group": "Cmcm", "property": "electric field gradients and quadrupole couplings", "method": {"name": "r²SCAN+U (U = 1 eV on Pu)", "program": "dft", "known_error": "In our tests on 74 crystals, none a known magnet or with a U, 83 quadrupole couplings lay typically 10% from the measured ones, but small ones can be far off, and in four salts with nearly degenerate d orbitals Fe's Mössbauer splittings were mostly 1.6 to 3 times too large."}, "notes": ["The gradients are for atoms at rest. Vzz is the tensor's principal value of largest size. A coupling is the size of eQVzz/h, for the isotope's tabulated quadrupole moment Q (Stone, IAEA, INDC(NDS)-0833, 2021). A site's number counts its element's sites in the structure's order.", "Spin–orbit coupling is left out, which can move the gradients at and beside Pu. In our tests it moved some heavy elements' by next to nothing, and Bi's in Bi₂Se₃ by over half.", "The gradients are those of the magnetic state, whose order, uneven filling of the orbitals or slight distortion can give a site a gradient or an asymmetry that the structure's symmetry forbids. Where it makes a site's atoms differ, the largest is given. An NQR line leaves out the hyperfine field of that order, which would split it.", "The remaining notes are on the crystal's structure and ground state.", "With spin–orbit coupling a gap in r²SCAN+U is usually too narrow, so it needn't be nearer the real one than the gap without.", "r²SCAN+U can choose the wrong magnetic order, or give one to a crystal that really has none."], "caution": "The crystal's structure or ground state is in some doubt; see the notes after the results.", "values": {"sites": {"La1": {"Vzz_1e21_V_per_m2": -7.81, "asymmetry": 0.1, "Vzz_axis": "along a", "isotope": "139La", "quadrupole_coupling_size_MHz": 38.9, "highest_NQR_line_MHz": 8.33}, "La2": {"Vzz_1e21_V_per_m2": -20.4, "asymmetry": 0.36, "Vzz_axis": "at 44° to its shortest bond (to O)", "isotope": "139La", "quadrupole_coupling_size_MHz": 102, "highest_NQR_line_MHz": 21.5}, "Pu": {"Vzz_1e21_V_per_m2": null}, "O1": {"Vzz_1e21_V_per_m2": 4.82, "asymmetry": 0.17, "isotope": "17O", "quadrupole_coupling_size_MHz": 2.98, "highest_NQR_line_MHz": 0.89}, "O2": {"Vzz_1e21_V_per_m2": 4.25, "asymmetry": 0.33, "isotope": "17O", "quadrupole_coupling_size_MHz": 2.63, "highest_NQR_line_MHz": 0.774}, "O3": {"Vzz_1e21_V_per_m2": 1.29, "asymmetry": 0.36, "isotope": "17O", "quadrupole_coupling_size_MHz": 0.8, "highest_NQR_line_MHz": 0.234}, "O4": {"Vzz_1e21_V_per_m2": 4.84, "asymmetry": 0.0, "isotope": "17O", "quadrupole_coupling_size_MHz": 3.0, "highest_NQR_line_MHz": 0.9}, "O5": {"Vzz_1e21_V_per_m2": 4.28, "asymmetry": 0.23, "isotope": "17O", "quadrupole_coupling_size_MHz": 2.65, "highest_NQR_line_MHz": 0.788}}}, "structure": {"cell": {"a": 8.907, "b": 12.458, "c": 6.418}, "sites": [["La", "4c", 0, 0.1027, 0.25], ["La", "8g", 0.218, 0.3921, 0.25], ["Pu", "4c", 0, 0.6852, 0.25], ["O", "4c", 0, 0.5262, 0.25], ["O", "4c", 0, 0.8429, 0.25], ["O", "8e", 0.1612, 0, 0], ["O", "8f", 0, 0.3067, 0.0576], ["O", "8g", 0.2275, 0.6942, 0.25]], "relaxed_in": "r²SCAN+U (U = 1 eV on Pu)", "starting_structure": "a guess, made by putting other elements into another crystal's structure, and relaxing or resizing it with learned potentials"}, "ground_state": {"method": "r²SCAN+U", "program": "dft", "energy_above_hull_meV_per_atom": 31, "magnetic_order": "antiferromagnetic"}, "notes_on_the_results": {"notes": ["In 10²¹ V/m², Vzz comes out as −12.4 (asymmetry 0.63) at Pu. That isn't given as a value, since the f shell may be partly filled, and this calculation can't be relied on for which of its orbitals are filled.", "The remaining notes are on the crystal's structure and ground state.", "The ground state's moments on plutonium are the spins alone, without the orbital moments that spin–orbit coupling brings. The real moments on plutonium, and their order, may be quite different, or they may vanish.", "The electrons with a U may settle in several states, and this is the lowest that a search found in this cell.", "The ground state's band edges weren't searched for again with spin–orbit coupling, so its gap with that may be too wide."]}, "run_times": {"this_property": ["r²SCAN+U single point with electric field gradients (48 atoms, 72 k-points, spin-polarised): 6.3 min on 16 vCPUs (Intel Xeon)."]}}